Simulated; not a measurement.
{"formula": "CaLaGa3O7", "space_group": "Cmm2", "property": "refractive index and optical absorption", "method": {"name": "r²SCAN by independent particles, moved to HSE06's gap, without excitons, local fields, phonons or spin–orbit coupling", "program": "dft", "known_error": "In our tests on 54 crystals with direct gaps over 1.2 eV, it missed the refractive index measured below the gap by 3% on average, while Abbe numbers were about a quarter too high, and absorption near the edge was often only half the measured."}, "notes": ["r²SCAN misplaces the f levels of La, so the transitions from or to them are unreliable.", "The remaining notes are on the crystal's structure and ground state.", "The gap in r²SCAN is typically 20 to 30% too narrow, by our tests."], "structure": {"cell": {"a": 11.117, "b": 11.372, "c": 5.267}, "sites": [["Ca", "4d", 0.1589, 0, 0], ["La", "4e", 0, 0.3357, 0.0256], ["Ga", "4c", 0.25, 0.25, 0.5288], ["Ga", "4d", 0.3514, 0, 0.5524], ["Ga", "4e", 0, 0.14, 0.4822], ["O", "2a", 0, 0, 0.3125], ["O", "2b", 0, 0.5, 0.7105], ["O", "4d", 0.3608, 0, 0.2108], ["O", "4e", 0, 0.1399, 0.8239], ["O", "8f", 0.124, 0.2179, 0.3166], ["O", "8f", 0.2139, 0.3756, 0.733]], "relaxed_in": "r²SCAN", "starting_structure": "a calculated one from the Materials Project"}, "values": {"refractive_index_at_long_wavelengths": 1.81, "electronic_permittivity": 3.28, "refractive_index_at_589_nm": 1.84, "refractive_index_at_589_nm_by_polarisation": {"along a": 1.81, "along b": 1.85, "along c": 1.86}, "birefringence_at_long_wavelengths": 0.048, "birefringence_at_589_nm": 0.05, "abbe_number": 42, "onset_of_direct_absorption_at_1_per_μm_eV": 5.07, "onset_above_band_gap_eV": 0.05, "onset_of_direct_absorption_at_10_per_μm_eV": 5.84, "direct_absorption_at_589_nm_per_μm": 0, "efficiency_of_an_ideal_solar_cell_0.5_μm_thick_by_direct_absorption_percent": 0.0}, "ground_state": {"method": "r²SCAN", "program": "dft", "energy_above_hull_meV_per_atom": 2, "magnetic_order": "none"}, "notes_on_the_results": {"notes": ["Every transition is moved up by 1.05 eV, which makes the least direct gap 5.02 eV, as in HSE06. That is also its band gap.", "The transition across r²SCAN's least direct gap, at Γ, is allowed: its Kane energy 2|p|²/m is 2.07 eV, as a mean over polarisations (0.00 along a, 6.2 along b and 0.00 along c). Another strong transition lies only 0.07 eV higher, and isn't counted.", "Some polarisation reaches 1 per μm at 5.03 eV, and at 5.37 eV all of them do, a spread of 0.35 eV. By axis, it is first reached at 5.09 eV along a, 5.03 eV along b and 5.37 eV along c.", "Up to 12 eV, the mean ε₂, smoothed, has a peak of 3.8 at 8.9 eV.", "The onsets share the error of HSE06's gap. In our tests on crystals other than halides to which it gave 4 to 6 eV, HSE06 missed 14 measured band gaps by 0.4 eV on average, nearly always too narrow, and 28 edges of absorption by as much, either way."]}, "run_times": {"this_property": ["HSE06 single point (24 atoms, 16 k-points): 16 s on 16 vCPUs (AMD EPYC).", "r²SCAN single point with independent-particle optics, 2 runs (24 atoms, 48 k-points): 49 s (1 k-point for the optics, 76 empty bands) and 18 min (106 empty bands) on 4 vCPUs (AMD EPYC).", "Together these used 81 vCPU-minutes."]}}